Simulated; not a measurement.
{"formula": "Fe3Ge", "space_group": "I4/mmm", "property": "optical response and colour of a metal", "method": {"name": "r²SCAN", "program": "dft", "known_error": "In our tests on 21 metals, its reflectance near 633 nm missed the measured one by 4 percentage points in the median, but by 19 to 28 in copper, TiN and AuAl₂, and in an earlier test by 38 in VN."}, "notes": ["The spectrum is that of independent particles, without local fields or spin–orbit coupling. The free electrons' damping isn't calculated, but taken as 0.1 eV. The transitions between bands are smeared by 0.1 eV, and their lifetimes, which would smooth peaks and dips, are left out.", "A reflectance is a flat surface's at normal incidence, and the colour is that of its mirror reflection in daylight. They and ε are means over polarisations. The film is free-standing and has that mean ε, and the sunlight is AM1.5G. The sphere is far smaller than the wavelength, and a value for a range is a mean over photon energy. The dip is the lowest clear local minimum from 390 to 750 nm, and its place is only rough.", "These are the figures of the magnetic order that is given, and can change much with that order. The plasma energy and colour can be far off if the moments are false.", "The lowest plasmon is taken as the first energy at which ε₁ rises through zero with an ε₂ under 2, or under 5 if that zero is sharp. The strongest peak of energy loss can lie far higher. Over 8 eV ε₁ often grazes zero, so the plasmon can be many eV wide, and another zero could have counted. Its energy hasn't been tested against measurement.", "The remaining notes are on the crystal's structure and ground state.", "r²SCAN puts the magnetic metals Cr, Fe and Co too low in energy beside many of their compounds, so one that has been made can seem unstable, most of all where that element is among its competing phases.", "r²SCAN can give a metal moments that are too large, or that the real one lacks, and can choose the wrong order."], "values": {"unscreened_plasma_energy_of_free_electrons_eV": 6.23, "polarisation_of_plasmon_and_onset": "none, as they are those of the mean ε", "lowest_plasmon_eV": 18.89, "interband_onset_eV": null, "reflectance_percent": {"450 nm": 49, "550 nm": 49, "633 nm": 55, "650 nm": 56}, "permittivity_at_633_nm": {"ε1": -3.9, "ε2": 16}, "dip_in_reflectance": {"wavelength_nm": 520, "reflectance_percent": 48}, "interband_ε2": {"0.5 eV": 38, "0.75 eV": 25, "1 eV": 18, "1.25 eV": 18, "1.5 eV": 22, "2 eV": 15, "3 eV": 16, "5 eV": 7.5}, "plasmonic_quality_−ε1/ε2_at_633_nm": 0.24, "colour_CIELAB": {"L*": 76, "a*": 4, "b*": 1, "C*": 4}, "sunlight_absorbed_by_an_opaque_piece_percent": 38, "daylight_through_a_10_nm_film_percent": 30, "width_of_hyperbolic_range_eV": 0.0, "absorption_of_a_small_sphere_in_water_um2_per_um3": {"400 to 700 nm": 16, "700 to 1350 nm": 5.9}, "mean_interband_ε2_from_800_to_2500_nm": 23}, "structure": {"cell": {"a": 3.79, "c": 6.791}, "sites": [["Fe", "2a", 0, 0, 0], ["Fe", "4d", 0, 0.5, 0.25], ["Ge", "2b", 0, 0, 0.5]], "relaxed_in": "r²SCAN", "starting_structure": "a calculated one from the Open Quantum Materials Database"}, "ground_state": {"method": "r²SCAN", "program": "dft", "energy_above_hull_meV_per_atom": 48, "magnetic_order": "ferromagnetic"}, "notes_on_the_results": {"notes": ["The free electrons' plasma energy is 6.23 eV (6.2 across c and 6.3 along c). The mean ε₁ first rises through zero at 2.30 eV, but with an ε₂ of 14 that is too damped to count as a plasmon. The lowest zero that is sharp, or has little loss, is the plasmon at 18.89 eV.", "Up to 8 eV, the mean ε₂ of the transitions between bands has a local peak of 23 at 1.4 eV. It is already over 1 at 0.3 eV, the lowest energy that is looked at, so no onset is given. A clear window, in which it stays under 1 just above the plasmon, is looked for only where the plasmon lies under 5 eV.", "At 633 nm, depending on the polarisation, it reflects 53% across c and 60% along c, a contrast of 7 points.", "The absorption of a small sphere of it in water has no strong, clear peak between 0.5 and 5 eV, but rises to 50 μm² per μm³ by 5 eV. The sphere's plasmon needs ε₁ near −3.5 and a small ε₂.", "From 4.99 eV to 5.86 eV, ε₁ is negative for one polarisation and positive for another, and that is the widest of several such stretches. But to count as hyperbolic it has to be larger in size than ε₂ in both, and no such range is 0.05 eV wide. Within that stretch it comes nearest at 5.77 eV, where ε is 0.92 + 9.0i across c and −0.77 + 7.7i along c.", "The remaining notes are on the crystal's structure and ground state.", "The crystal lies 48 meV per atom above another structure of this formula, one from the Materials Project in space group Pm-3m."]}, "run_times": {"this_property": ["r²SCAN single point with independent-particle optics (4 atoms, 4,500 k-points, 2,250-point k-mesh for the optics, 68 bands, k·p interpolation between the k-points, spin-polarised): 2.1 min on 4 vCPUs (AMD EPYC)."]}}